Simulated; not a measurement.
{"formula": "CaMnGe", "space_group": "P4/nmm", "property": "magnetic ordering temperature, exchange couplings and magnons", "method": {"name": "r²SCAN linear response, with a classical Monte Carlo", "program": "The DFT code and UppASD 6.0.2"}, "notes": ["These values belong to the calculated collinear order, which may well not be the real one, and another order would have others.", "The spins are turned slightly, with all the electrons free to relax, and the energy is mapped on E = −Σ J e·e over pairs of unit vectors, so a positive J favours parallel spins.", "The model leaves out anisotropy, which can hold a collinear order against a small gain.", "The Curie–Weiss temperature is much rougher than an ordering temperature, and can have the wrong sign where couplings compete.", "A coupling's neighbours are the number of such pairs that an atom of its first site has, on average.", "With the same couplings, quantum spins S would have mean-field and Curie–Weiss temperatures (S + 1)/S times as large as these classical ones.", "The remaining notes are on the crystal's structure and ground state.", "r²SCAN can choose the wrong magnetic order, or give one to a crystal that really has none."], "caution": "Some of these results are doubtful; see the notes after them.", "values": {"neel_temperature_K": null, "mean_field_temperature_K": null, "curie_weiss_temperature_K": -1830, "model_keeps_the_order": false, "magnon_bandwidth_meV": null, "mean_spins_with_what_they_induce_μB": {"Mn": 4.43}, "chief_couplings": [{"pair": "Mn–Mn", "distance_Å": 3.0, "neighbours": 4, "spins": "opposed", "J_meV": -81.8}, {"pair": "Mn–Mn", "distance_Å": 4.24, "neighbours": 4, "spins": "parallel", "J_meV": -40.7}, {"pair": "Mn–Mn", "distance_Å": 6.0, "neighbours": 4, "spins": "parallel", "J_meV": 4.6}, {"pair": "Mn–Mn", "distance_Å": 9.32, "neighbours": 8, "spins": "opposed", "J_meV": -0.9}]}, "structure": {"origin_choice": 2, "cell": {"a": 4.24, "c": 7.129}, "sites": [["Ca", "2c", 0.25, 0.25, 0.3333], ["Mn", "2a", 0.75, 0.25, 0], ["Ge", "2c", 0.25, 0.25, 0.782]], "relaxed_in": "r²SCAN", "starting_structure": "a measured one from the Crystallography Open Database"}, "measured": ["The measured magnetic order is antiferromagnetic, by neutron diffraction (Welter et al., Solid State Communications, 1996).", "The measured Néel temperature is about 420 K, by neutron diffraction (Welter et al., Solid State Communications, 1996).", "A real order can be non-collinear, or repeat over a longer distance than any of the few arrangements that are calculated."], "ground_state": {"method": "r²SCAN", "program": "dft", "energy_above_hull_meV_per_atom": 0, "magnetic_order": "antiferromagnetic"}, "notes_on_the_results": {"notes": ["In this calculation it is an insulator, with a gap of 0.25 eV. That is judged on a k-mesh, between whose points so narrow a gap may close.", "All of one atom's couplings add up to: Mn +182 meV. In such a sum each counts as positive where it favours this order. The model fades them out between 7 and 14 Å, and each sum is of the faded ones, though the chief couplings are given whole. In the model, parallel spins lie 327 meV per spin above this order, with the structure held.", "Cooled in UppASD, the model ends in another collinear order, 7.1 meV per spin below this order. That gain is 7.2% of the cooled state's energy. In that state the Mn–Mn pairs at 3.00 Å that are opposed in this order have a mean cosine of 0.00, and the Mn–Mn pairs at 4.24 Å that are parallel in this order have a mean cosine of −1.00.", "In a classical Monte Carlo (UppASD) the cooled state orders at 261 K, against 758 K in mean field. Since that state isn't the collinear order that was calculated, neither of its temperatures is given as a value. Couplings from small turns may not hold so far from the calculated order, so they suggest only that turning some spins would lower it.", "The response is on a k-mesh of 128 points, with a smearing of 0.05 eV.", "For Cr, Mn, Fe and Ni, r²SCAN's couplings are usually too strong (judging by Alaei et al., arXiv:2504.15764). Classical spins order too low, which partly hides that in the temperature.", "The remaining notes are on the crystal's structure and ground state.", "Calculated moments can open a gap as narrow as this crystal's in one that is really a metal, as r²SCAN's do in TaSe₂, though a real gap may also be wider."]}, "run_times": {"this_property": ["r²SCAN single point (12 atoms, 64 k-points, spin-polarised, light settings): 12 s on 4 vCPUs (AMD EPYC).", "r²SCAN single point with exchange couplings (12 atoms, 128 k-points, spin-polarised): 3.9 min on 16 vCPUs (Intel Xeon).", "UppASD, classical Heisenberg Monte Carlo temperature scan with the model's ground state (4 spins and 332 couplings per cell, supercells of some thousands of spins): 6.9 min on 2 vCPUs (AMD EPYC).", "Together these used 77 vCPU-minutes."]}}